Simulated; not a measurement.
{"formula": "TiGeSb", "space_group": "P4/nmm", "property": "electric field gradients and quadrupole couplings", "method": {"name": "r²SCAN", "program": "dft", "known_error": "In our tests on 74 crystals, 83 quadrupole couplings of various elements lay typically 10% from the measured ones, and within 25% four times in five, though small ones can be far off."}, "notes": ["The gradients are for atoms at rest. Vzz is the tensor's principal value of largest size. A coupling is the size of eQVzz/h, for the isotope's tabulated quadrupole moment Q (Stone, IAEA, INDC(NDS)-0833, 2021).", "Spin–orbit coupling is left out, which can move the gradients at and beside Sb. In our tests it moved some heavy elements' by next to nothing, and Bi's in Bi₂Se₃ by over half."], "caution": "Some of these results are doubtful; see the notes after them.", "values": {"sites": {"Ti": {"Vzz_1e21_V_per_m2": -1.51, "asymmetry": 0.0, "isotope": "49Ti", "quadrupole_coupling_size_MHz": 9.02, "highest_NQR_line_MHz": 1.93}, "Ge": {"Vzz_1e21_V_per_m2": -13.4, "asymmetry": 0.0, "isotope": "73Ge", "quadrupole_coupling_size_MHz": 63.4, "highest_NQR_line_MHz": 10.6}, "Sb": {"Vzz_1e21_V_per_m2": 7.41, "asymmetry": 0.0, "Vzz_axis": "along c (towards a neighbouring Ti)", "isotope": "121Sb", "quadrupole_coupling_size_MHz": 97.3, "highest_NQR_line_MHz": 29.2}}}, "structure": {"origin_choice": 2, "cell": {"a": 3.7, "c": 8.247}, "sites": [["Ti", "2c", 0.25, 0.25, 0.247], ["Ge", "2a", 0.75, 0.25, 0], ["Sb", "2c", 0.25, 0.25, 0.6161]], "relaxed_in": "r²SCAN", "starting_structure": "a measured one from the Crystallography Open Database"}, "ground_state": {"method": "r²SCAN", "program": "dft", "energy_above_hull_meV_per_atom": 0, "magnetic_order": "none"}, "notes_on_the_results": {"notes": ["By Löwdin's projections, Sb's p orbital along the axis of Vzz holds 1.13 electrons, and the two across it 1.18 each on average. These counts move charge from anions to cations, so they compare only between sites with like neighbours, and to about 0.03 electron. So small an imbalance says little about the gradient.", "At Ti and Ge, a coarser mesh of k-points may change the gradient by up to a quarter, or by 0.04 × 10²¹ V/m² where it is small."]}, "run_times": {"this_property": ["r²SCAN single point with electric field gradients (6 atoms, 3,388 k-points): 6 s on 16 vCPUs (AMD EPYC).", "r²SCAN single point with electric field gradients (6 atoms, 1,620 k-points): 9 s on 4 vCPUs (AMD EPYC).", "r²SCAN single point (6 atoms, 768 k-points): 8 s on 4 vCPUs (AMD EPYC).", "Together these used 2.7 vCPU-minutes."]}}